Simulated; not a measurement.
{"formula": "Sr2YRuO6", "space_group": "P2_1/c", "property": "relaxed structure and formation energy", "method": {"name": "r²SCAN", "program": "dft", "known_error": "On oxides and halides in our tests, it missed measured formation enthalpies by 0.07 eV per atom and volumes by 1% on average. Its competing phases and elements may have used any of our builds. Put on one zero, their energies agreed within 0.13 meV per atom in nine of ten, but about one magnetic run in fifty ended in another state."}, "notes": ["A learned potential took the relaxation's first steps, and DFT finished it. No distortion of lower symmetry was looked for, except any that an order of spins or orbitals brings, so the crystal may be unstable against one.", "The hull is built from a list of measured and predicted phases of these elements, in the same method. Most of those were relaxed by a learned potential and then loosely by DFT, which in a few left the potential's cell as it was.", "In our tests the cohesive energies of 22 transition metals missed by 0.4 eV per atom on average, and a compound carries its elements' errors in proportion.", "A label such as O1 counts that element's sites, in the structure's order.", "The formation energy is relative to fcc Sr (ferromagnetic in r²SCAN, unlike the real metal; the moments lower that metal by about 8 meV per Sr atom), hcp Y (ferromagnetic in r²SCAN, unlike the real metal; the moments lower that metal by about 40 meV per Y atom), hcp Ru and O₂ molecules.", "Our list of phases has no other structure of this formula, so none was compared.", "The calculation leaves out spin–orbit coupling, which is strong on Ru, and can change or remove the moments, and with them the order and any gap.", "r²SCAN can choose the wrong magnetic order, or give one to a crystal that really has none."], "caution": "Some of these results are doubtful; see the notes after them.", "values": {"formation_energy_eV_per_atom": -2.733, "energy_above_hull_meV_per_atom": 0, "cohesive_energy_eV_per_atom": 5.84, "band_gap_eV": 1.1, "gap_is_direct": false, "least_direct_gap_eV": 1.29, "density_g_per_cm3": 5.6, "volume_Å3_per_atom": 13.68, "magnetic_order": "antiferromagnetic", "kind_of_order_is_decided_in_this_method": true, "net_moment_μB_per_formula_unit": 0.0, "dimensions_of_bonding": 3, "is_polar": false, "nearest_neighbours_Å": {"Ru–O": 1.96, "Y–O": 2.22, "Sr–O": 2.53}, "neighbours": {"Sr": "10 O at 2.53 to 3.27 Å [2 more O at 3.42 to 3.46 Å]", "Y": "6 O (4 at 2.22 and 2 at 2.23 Å) [YO₆ octahedron]", "Ru": "6 O at 1.96 Å [RuO₆ octahedron]", "O1": "1 Ru at 1.96 Å, 1 Y at 2.22 Å and 4 Sr (2 at 2.53 to 2.65 and 2 at 3.24 to 3.27 Å)", "O2": "1 Ru at 1.96 Å, 1 Y at 2.22 Å and 3 Sr (1 at 2.55, 1 at 2.77 and 1 at 2.90 Å)", "O3": "1 Ru at 1.96 Å, 1 Y at 2.23 Å and 3 Sr (1 at 2.55, 1 at 2.78 and 1 at 2.87 Å)"}, "shortest_distances_of_other_pairs_Å": {"Sr–Ru": 3.39, "Sr–Y": 3.4}, "lowest_mixture_of_other_formulas": [{"formula": "Sr4Ru2O9", "space_group": "P321", "share_of_atoms": 0.75, "formation_energy_eV_per_atom": -2.319, "structure_is_from": "the Materials Project"}, {"formula": "Y2O3", "space_group": "Ia-3", "share_of_atoms": 0.25, "formation_energy_eV_per_atom": -3.871, "structure_is_from": "the Materials Project"}], "energy_above_that_mixture_meV_per_atom": -25}, "structure": {"cell": {"a": 5.767, "b": 5.808, "c": 9.969, "beta": 124.98}, "sites": [["Sr", "4e", 0.2585, 0.0338, 0.7508], ["Y", "2a", 0, 0, 0], ["Ru", "2d", 0.5, 0, 0.5], ["O", "4e", 0.1944, 0.0176, 0.2667], ["O", "4e", 0.2694, 0.6999, 0.0375], ["O", "4e", 0.3425, 0.2302, 0.0394]], "relaxed_in": "r²SCAN", "before_relaxation": {"source": "a calculated one from the Materials Project", "space_group": "P2_1/c", "cell": {"a": 5.817, "b": 5.885, "c": 10.065, "beta": 124.91}, "sites": [["Sr", "4e", 0.2593, 0.0374, 0.7505], ["Y", "2a", 0, 0, 0], ["Ru", "2d", 0.5, 0, 0.5], ["O", "4e", 0.19, 0.0207, 0.2663], ["O", "4e", 0.2685, 0.6985, 0.0393], ["O", "4e", 0.3464, 0.228, 0.0419]]}}, "measured": ["The measured magnetic order is antiferromagnetic, in a type I fcc pattern, by neutron diffraction, at low temperature (quoted by Thompson et al., Physical Review B, 2016).", "The measured ordered moment of its Ru atoms is 1.85 μB, at a low temperature (quoted by Okamoto et al., arXiv:1703.04926, 2017).", "The measured Néel temperature is 32 K, the upper of two magnetic transitions, by SQUID magnetometry, on a single crystal (Chen et al., arXiv:1011.3293, 2010).", "The measured Weiss temperature is −292 K (quoted by Sharma et al., arXiv:2002.10985, 2020).", "The measured hyperfine field of its Ru atoms is 59.5 T, by Mössbauer spectroscopy (quoted by Singh and Tomy, arXiv:0710.4043, 2007).", "A real order can be non-collinear, or repeat over a longer distance than any of the few arrangements that are calculated.", "An ordered moment that is measured by neutrons includes the orbital part, and in an antiferromagnet is lowered by zero-point fluctuations of the spins, while a calculated one is the spin within a sphere."], "notes_on_the_results": {"notes": ["Through its 10 O, Sr shares faces with 2 Sr, 2 Y and 2 Ru, edges with 4 Sr, 2 Y and 2 Ru, and corners with 8 Sr. Through its 6 O, Y shares faces with 4 Sr, edges with 4 Sr, and corners with 6 Ru. Through its 6 O, Ru shares faces with 4 Sr, edges with 4 Sr, and corners with 6 Y.", "The relaxed crystal is itself among the listed phases, one from the Materials Project, and the Materials Project or the COD lists a sample in its space group.", "The band gap is indirect, from the zone-boundary point k = (0.5, 0.5, 0) to the zone-boundary point k = (0, 0, 0.5). The least direct gap lies at the zone-boundary point k = (0, 0, 0.5). Here k is in the reciprocal axes of the conventional cell.", "Without a U, the gap in r²SCAN of a compound with moments on an open d shell can be several times too narrow."]}, "run_times": {"relaxation_and_ground_state": ["r²SCAN single point, 2 runs (20 atoms): 14 s (72 k-points, light settings) and 48 s (36 k-points, spin-polarised) on 4 vCPUs.", "r²SCAN single point, 12 runs (spin-polarised): from 7 s (20 atoms, 72 k-points, light settings) to 30 s (40 atoms, 32 k-points, light settings) on 16 vCPUs, summing to 3.6 min.", "r²SCAN relaxation (20 atoms, 72 k-points, spin-polarised, 5 steps): 18 s on 16 vCPUs (AMD EPYC).", "r²SCAN single point with band energies, 2 runs (20 atoms, 150 k-points, spin-polarised): 26 s (bands at 29 k-points) and 52 s (bands at 147 k-points) on 16 vCPUs.", "Together these used 88 vCPU-minutes."]}}